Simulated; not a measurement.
{"formula": "Pd3Pb2S2", "space_group": "R-3m", "property": "Seebeck coefficient against doping and temperature", "of": {"carriers": "electrons"}, "method": {"name": "Boltzmann equation at a constant relaxation time, on r²SCAN's bands with spin–orbit coupling", "program": "The DFT code and BoltzTraP2 26.3.1", "known_error": "In our tests on six undoped semimetals at 300 K, it had the wrong sign in four, and missed the measured coefficients by 9 to 177 μV/K. In later tests with the DFT code on ScAs and WSi₂, whose bands overlap by over 1 eV, it had the right signs, and missed their small coefficients by up to 7 μV/K. Our only test on a doped crystal whose bands overlap by over 0.1 eV in r²SCAN was Cu₃SbSe₄, which is really a semiconductor, and there it missed measured coefficients by up to 340 μV/K."}, "notes": ["BoltzTraP2 interpolated the bands from 790 k-points that symmetry leaves distinct, and misses further points near the edges by about 3 meV.", "Each mass is that of one parabolic band with as many electrons and the same conductivity or Seebeck coefficient. Those are of the electrons alone, and count the undoped crystal's own among them.", "The values without an axis are for grains of all orientations side by side.", "While one sign of carrier conducts, the coefficient depends on how the relaxation time changes with energy, and not on its length. The second set of values has scattering in proportion to the density of states, which in doped crystals missed measurements by more, nearly always falling short, and sometimes had the wrong sign. Among undoped semimetals it had the measured sign in CoSi, NbP, NbAs, TaAs and ScAs, but on r²SCAN's bands not in Fe₂VAl.", "Doping only moves the Fermi level in the static crystal's bands, which is crude at 10²¹ per cm³. Phonon drag and polarons are left out, and whether the crystal can be so doped or so heated isn't calculated."], "caution": "Some of these results are doubtful; see the notes after them.", "values": {"net_doping_per_cm3": [1e+18, 1e+19, 1e+20, 1e+21], "seebeck_coefficient_microvolt_per_K": {"300 K": [-19, -20, -24, -42], "600 K": [-32, -33, -36, -54], "900 K": [-38, -38, -41, -57]}, "seebeck_coefficient_with_scattering_by_density_of_states_microvolt_per_K": {"300 K": [-40, -40, -43, -68], "600 K": [-85, -85, -87, -92], "900 K": [-102, -102, -103, -96]}, "seebeck_coefficient_by_axis_microvolt_per_K": {"a": {"300 K": [-5, -6, -13, -50], "600 K": [-20, -20, -25, -58], "900 K": [-29, -29, -33, -58]}, "c": {"300 K": [-38, -38, -38, -30], "600 K": [-52, -52, -53, -48], "900 K": [-54, -54, -55, -55]}}, "conductivity_over_relaxation_time_1e18_per_ohm_m_s": {"300 K": [61, 61, 62, 91], "600 K": [77, 77, 78, 100], "900 K": [93, 93, 95, 110]}, "conductivity_over_relaxation_time_by_axis_1e18_per_ohm_m_s": {"a": {"300 K": [52, 52, 53, 78], "600 K": [71, 71, 72, 92], "900 K": [89, 89, 90, 110]}, "c": {"300 K": [79, 79, 82, 120], "600 K": [89, 89, 92, 120], "900 K": [100, 100, 100, 130]}}, "undoped_seebeck_coefficient_microvolt_per_K": {"300 K": -19, "600 K": -32, "900 K": -38}, "undoped_seebeck_coefficient_with_scattering_by_density_of_states_microvolt_per_K": {"300 K": -40, "600 K": -85, "900 K": -102}, "undoped_seebeck_coefficient_by_axis_microvolt_per_K": {"a": {"300 K": -5, "600 K": -20, "900 K": -29}, "c": {"300 K": -38, "600 K": -52, "900 K": -54}}, "undoped_conductivity_over_relaxation_time_1e18_per_ohm_m_s": {"300 K": 61, "600 K": 77, "900 K": 93}, "undoped_conductivity_over_relaxation_time_by_axis_1e18_per_ohm_m_s": {"a": {"300 K": 52, "600 K": 71, "900 K": 89}, "c": {"300 K": 79, "600 K": 89, "900 K": 100}}, "undoped_carriers_of_each_sign_per_cm3": {"300 K": 3.5e+20, "600 K": 5.6e+20, "900 K": 7.9e+20}, "fermi_level_above_the_conduction_band_bottom_eV": {"300 K": [0.12, 0.12, 0.13, 0.2], "600 K": [0.13, 0.13, 0.14, 0.21], "900 K": [0.14, 0.14, 0.15, 0.22]}, "conductivity_mass_in_electron_masses": {"300 K": [0.23, 0.23, 0.24, 0.33], "600 K": [0.3, 0.3, 0.3, 0.35], "900 K": [0.34, 0.34, 0.34, 0.37]}, "seebeck_mass_in_electron_masses": {"300 K": [1.5, 1.5, 1.5, 1.7], "600 K": [1.6, 1.6, 1.6, 1.5], "900 K": [1.5, 1.5, 1.5, 1.4]}, "highest_power_factor_over_relaxation_time_1e10_W_per_m_K2_s": {"300 K": 16, "600 K": 30, "900 K": 37}, "doping_at_that_power_factor_per_cm3": {"300 K": 1e+21, "600 K": 1e+21, "900 K": 1e+21}, "seebeck_coefficient_at_that_power_factor_microvolt_per_K": {"300 K": -42, "600 K": -54, "900 K": -57}, "overlap_of_these_bands_eV": 0.18}, "structure": {"cell": {"a": 6.034, "c": 13.865}, "sites": [["Pd", "9d", 0.5, 0, 0.5], ["Pb", "3a", 0, 0, 0], ["Pb", "3b", 0, 0, 0.5], ["S", "6c", 0, 0, 0.2802]], "relaxed_in": "r²SCAN", "starting_structure": "a calculated one from the Open Quantum Materials Database"}, "ground_state": {"method": "r²SCAN", "program": "dft", "energy_above_hull_meV_per_atom": 9, "magnetic_order": "none"}, "notes_on_the_results": {"notes": ["The undoped crystal's own electrons and holes change the coefficient by 10 μV/K or more up to 10²⁰ per cm³ at 300 K, up to 10²¹ at 600 K and up to 10²¹ at 900 K, and the second set's often at heavier doping and lower temperature too. Those values hang on the overlap, and on giving electrons and holes the same relaxation time. r²SCAN can close a real gap.", "The bands have an overlap of 0.18 eV, against an overlap of 0.23 eV without spin–orbit coupling. A narrow gap or an overlap can change much with the method, and these results with it.", "Within 0.3 eV of their bottom, the conduction bands have minima at a point near k = (0.15, 0.15, 0) (6 valleys), at Γ (one valley, 0.05 eV higher), at Γ (one valley, 0.07 eV higher), at a point near k = (0, 0, 1.37) (2 valleys, 0.08 eV higher) and further off at other points. Here k is in the reciprocal axes of the conventional cell. Valleys with a barrier of under 15 meV between them count as one.", "If the real crystal has a gap, even HSE06 may leave it too narrow or closed, since the structure was relaxed without one, which can move the bonds that set it.", "The undoped values hang on the overlap, and the coefficient above all on the assumption that electrons and holes have the same relaxation time.", "The highest power factor is sought among the dopings of 10¹⁷ to 10²¹ per cm³ that give the coefficient the carriers' own sign, and leave the Fermi level within 0.5 eV of the overlap. At 300, 600 and 900 K it is still rising at one of those limits. At 300, 600 and 900 K its coefficient is under 100 μV/K in size, so the carriers' own conduction of heat would leave a poor thermoelectric.", "The remaining notes are on the crystal's structure and ground state.", "The crystal lies 9 meV per atom above another structure of this formula, one built by analogy with a form of Pd₃Pb₂Te₂, in space group Pmmn."]}, "run_times": {"this_property": ["r²SCAN+SOC single point with band energies, 4 runs (7 atoms, 7×7×7 k-mesh): from 19 s (bands at 44 k-points) to 35 s (bands at 267 k-points) on 16 vCPUs (AMD EPYC), summing to 1.8 min.", "BoltzTraP2, band interpolation and Boltzmann transport (7 atoms, 7 bands, 790 irreducible k-points): 28 s on 4 vCPUs (Intel Xeon).", "BoltzTraP2, band interpolation and search for valleys (7 atoms, 7 bands, 790 irreducible k-points): 28 s on 4 vCPUs (Intel Xeon).", "Together these used 32 vCPU-minutes."]}}